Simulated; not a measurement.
{"formula": "LiCr2SbO6", "space_group": "R3", "property": "relaxed structure and formation energy", "method": {"name": "r²SCAN+U (U = 1 eV on Cr)", "program": "dft", "known_error": "On oxides and halides with a U in our tests, it missed measured formation enthalpies by 0.03 eV per atom and volumes by 1% on average. Its competing phases and elements may have used any of our builds. Put on one zero, their energies agreed within 0.13 meV per atom in nine of ten, but about one magnetic run in fifty ended in another state."}, "notes": ["A learned potential took the relaxation's first steps, and DFT finished it. No distortion of lower symmetry was looked for, except any that an order of spins or orbitals brings, so the crystal may be unstable against one.", "The values with spin–orbit coupling rest on a further run, with no atom moved and the spins started along c. All the others leave it out.", "The hull is built from a list of measured and predicted phases of these elements, in the same method. Most of those were relaxed by a learned potential and then loosely by DFT, which in a few left the potential's cell as it was.", "The energies of the metals with a U, and of O₂, F₂ and Cl₂, each have a shift that is fitted to measured formation enthalpies.", "A label such as Cr1 counts that element's sites, in the structure's order.", "The formation energy is relative to bcc Li, Cr's fitted energy, rhombohedral Sb and O₂'s fitted energy.", "Our list of phases has no other structure of this formula, so none was compared.", "In our tests on oxides, the gap in r²SCAN with a U missed measured ones by 0.5 eV on average, and was about as often too wide as too narrow.", "r²SCAN+U can choose the wrong magnetic order, or give one to a crystal that really has none."], "structure": {"cell": {"a": 5.08, "c": 13.8}, "sites": [["Li", "3a", 0, 0, 0], ["Cr", "3a", 0, 0, 0.2139], ["Cr", "3a", 0, 0, 0.716], ["Sb", "3a", 0, 0, 0.517], ["O", "9b", 0.0225, 0.3512, 0.788], ["O", "9b", 0.0504, 0.6892, 0.2827]], "relaxed_in": "r²SCAN+U (U = 1 eV on Cr)", "before_relaxation": {"source": "a calculated one from the Alexandria database", "space_group": "R3", "cell": {"a": 5.161, "c": 14.033}, "sites": [["Li", "3a", 0, 0, 0], ["Cr", "3a", 0, 0, 0.2137], ["Cr", "3a", 0, 0, 0.7161], ["Sb", "3a", 0, 0, 0.5175], ["O", "9b", 0.0219, 0.3527, 0.7878], ["O", "9b", 0.0505, 0.6881, 0.2824]]}}, "values": {"formation_energy_eV_per_atom": -2.111, "energy_above_hull_meV_per_atom": 66, "band_gap_eV": 2.67, "gap_is_direct": true, "least_direct_gap_eV": 2.67, "density_g_per_cm3": 5.31, "volume_Å3_per_atom": 10.28, "magnetic_order": "ferromagnetic", "kind_of_order_is_decided_in_this_method": true, "net_moment_μB_per_formula_unit": 6.0, "formation_energy_with_spin_orbit_eV_per_atom": -2.107, "band_gap_with_spin_orbit_eV": 2.67, "dimensions_of_bonding": 3, "is_polar": true, "nearest_neighbours_Å": {"Sb–O": 1.96, "Cr–O": 1.97, "Li–O": 2.01}, "neighbours": {"Li": "6 O (3 at 2.01 and 3 at 2.31 Å) [LiO₆ octahedron, uneven bonds, angles 73 to 109°]", "Cr1": "6 O (3 at 1.97 and 3 at 2.04 Å) [CrO₆ octahedron, angles 84 to 99°]", "Cr2": "6 O (3 at 1.99 and 3 at 2.04 Å) [CrO₆ octahedron, angles 79 to 97°]", "Sb": "6 O (3 at 1.96 and 3 at 2.03 Å) [SbO₆ octahedron, angles 80 to 102°]", "O1": "1 Sb at 1.96 Å, 2 Cr at 1.99 and 2.04 Å and 1 Li at 2.31 Å", "O2": "2 Cr at 1.97 and 2.04 Å, 1 Li at 2.01 Å and 1 Sb at 2.03 Å"}, "shortest_distances_of_other_pairs_Å": {"Cr–Sb": 2.75, "Li–Cr": 2.95, "Li–Sb": 3.59, "Cr–Cr": 3.71}, "lowest_mixture_of_other_formulas": [{"formula": "Li2Cr3SbO8", "space_group": "P6_3mc", "share_of_atoms": 0.7, "formation_energy_eV_per_atom": -2.255, "structure_is_from": "the Materials Project"}, {"formula": "CrSbO4", "space_group": "I4_1md", "share_of_atoms": 0.3, "formation_energy_eV_per_atom": -1.996, "structure_is_by_analogy": true}], "energy_above_that_mixture_meV_per_atom": 66}, "notes_on_the_results": {"notes": ["Through its 6 O, Li shares a face with 1 Cr, edges with 3 Cr, and corners with 3 Cr and 6 Sb. Through its 6 O, Cr1 shares a face with 1 Li, edges with 3 Sb, and corners with 3 Li and 6 Cr (Cr–O–Cr 134 to 139°). Through its 6 O, Cr2 shares a face with 1 Sb, edges with 3 Li, and corners with 6 Cr (Cr–O–Cr 134 to 139°) and 3 Sb. Through its 6 O, Sb shares a face with 1 Cr, edges with 3 Cr, and corners with 6 Li and 3 Cr.", "Occupations of the d shells' natural orbitals, out of 1 for each spin, with U = 1 eV on Cr: Cr1, majority 0.98 × 3, 0.31 × 2 and minority 0.23 × 2, 0.09 × 2, 0.08; Cr2, majority 0.98 × 3, 0.31 × 2 and minority 0.22 × 2, 0.09, 0.08 × 2.", "The band gap is direct, at the zone-boundary point k = (0, 0.5, 1). Both edges of the gap belong to the majority spin. Here k is in the reciprocal axes of the conventional cell."]}, "run_times": {"relaxation_and_ground_state": ["The learned potential PET-OMat, first guess at the structure, which DFT may not use (10 atoms): 9 s on 4 vCPUs (AMD EPYC).", "r²SCAN+U single point, 10 runs: from 9 s (10 atoms, 4×4×4 k-mesh, light settings) to 24 s (20 atoms, 32 k-points, spin-polarised, light settings) on 4 vCPUs (Intel Xeon), summing to 2.6 min.", "r²SCAN+U single point, 5 runs (spin-polarised): from 9 s (40 atoms, 16 k-points, light settings) to 2.1 min (40 atoms, 128 k-points) on 16 vCPUs (Intel Xeon), summing to 3.4 min.", "r²SCAN+U relaxation, 2 runs (spin-polarised): 9 s (10 atoms, 98 k-points, 6 steps) and 46 s (20 atoms, 54 k-points, 5 steps) on 16 vCPUs (Intel Xeon).", "r²SCAN+U single point with band energies, 2 runs (10 atoms, 8×8×8 k-mesh, spin-polarised): 9 s (bands at 90 k-points) and 19 s (bands at 8 k-points) on 16 vCPUs.", "r²SCAN+U single point with band energies (10 atoms, 4×4×4 k-mesh, bands at 16 k-points, spin-polarised): 21 s on 4 vCPUs (Intel Xeon).", "r²SCAN+U+SOC single point with band energies (10 atoms, 4×4×4 k-mesh, bands at 16 k-points): 38 s on 4 vCPUs (Intel Xeon).", "Together these used 92 vCPU-minutes."]}}